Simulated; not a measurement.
{"molecule": "LaCl2(NHMe)", "what": "How dichloro(methylamido)lanthanum ionises, takes up an electron and breaks into ions, in the gas", "formula": "CH4Cl2LaN", "ligands": {"NHMe": "methylamido"}, "about": "Each species is calculated as one molecule in vacuum, in its lowest form found. Molecules are chosen to fill series, and some have never been made.", "series": ["The ions of MCl2(NHMe), in the gas", "The ions of LaCl2X, in the gas", "The ions of LaCl₃₋ₙ(NHMe)ₙ, in the gas", "Ions by the loss of Cl from MCl2(NHMe), in the gas", "Ions by the loss of Cl from LaCl2X, in the gas", "Ions by the loss of NHMe from MCl2(NHMe), in the gas", "Ions by the loss of X from LaCl2X, in the gas"], "method": {"program": "PySCF 2.15.1, with density fitting. Our own code converges most of its orbitals, by direct minimisation, moves the atoms, and does some of its sums in a faster order.", "structures": "Relaxed in ωB97X-D3(BJ) and def2-TZVP (def2-SVP on C and H past 12 atoms), with core potentials beyond Kr, and with diffuse s and p functions for an anion. Differences of its forces gave the harmonic vibrations. Hirshfeld's charges and spins rest on spherical, spin-restricted Hartree–Fock atoms in their ground configurations, with fractional fillings.", "search": "A neutral's shapes, conformers and spins were searched with the learned potential OrbMol-v2, and then with DFT. Each ion was relaxed in its likely spins, first in def2-SVP, from the neutral's structure, from forms that the potential proposed and, with up to 8 atoms, from stretched and bent ones. It's the lowest form that any start reached, even if its bonds changed. Other isomers weren't searched for, and may lie lower.", "energies": "Differences of single points on those structures, with all electrons and scalar relativity (X2C), in x2c-TZVPPall with diffuse s, p and d functions (on H, x2c-TZVPall with a diffuse s). Each electronic state is the lowest found in ωB97X-D3(BJ), and the other methods start from it. Open shells are unrestricted, and so is a singlet where that was found to lower it. The main method is ωB97M-V, whose VV10 term is added after convergence, and B2GP-PLYP is a double hybrid. Each species has the spin that is lowest in ωB97M-V, unless all three other functionals put another lower. PBE0, and r²SCAN more so, tend to spread a hole or an extra electron too widely, which makes such ions too stable. An anion counts only if it holds its electron, in ωB97M-V and at its own structure, since the energy of one that doesn't depends on the basis.", "CCSD(T)": "On BHandHLYP's determinant of the same state, in x2c-QZVPPall with diffuse s to f functions (on H, x2c-TZVPPall with diffuse s and p). The empty orbitals are cut to the natural ones with fillings over about 10⁻⁴, and MP2 adds the rest. The valence is correlated, with the outer core of groups 1 to 12 and the filled d shell of groups 13 and 14. It isn't extrapolated to a complete basis.", "shared_terms": "Every method's value includes the same spin–orbit shift, from two-component X2C with Boettger's screening, in a split-valence basis, with 30% exact and 70% non-collinear Slater exchange, whose spin part is scaled where a transition metal's spin would otherwise change. In tests that scaling itself lowered a state by up to 0.14 eV (2% of an ionisation energy), and which states had it isn't recorded. The shift can also miss much of a degenerate level's lowering, which matters most in small radicals of heavy metals. Adiabatic values and thresholds are for 0 K, with the same unscaled zero-point energies. Vertical ones have none. An affinity is positive where the anion lies below the neutral.", "neutrals_whose_search_was_refined_in_PBE0-D3(BJ)_in_dft": ["LaCl2(NHMe)", "LaCl2", "NHMe"]}, "checks_against_measurements": ["On 24 measured vertical ionisation energies of transition metals' compounds (d⁰ and d¹⁰ halides and oxides, metallocenes and two carbonyls), ωB97M-V is off by a mean of 0.22 eV (2.3%), which passes the limit of 5% that was set beforehand, as do its trends. It had no case like this one, so this counts as unchecked.", "On 23 measured adiabatic ionisation energies of transition metals' compounds (small oxides, carbonyls, Cp compounds and three monofluorides), ωB97M-V is off by a mean of 0.22 eV (2.9%), which passes the limit of 5% that was set beforehand, as do its trends. It had no case like this one, so this counts as unchecked.", "On 36 measured adiabatic electron affinities of transition metals' compounds (mostly oxides and carbonyls, with only two halides), ωB97M-V is off by a mean of 0.20 eV (9.8%), which passes the limit of 12% that was set beforehand, as do its trends. It had no case like this one, so this counts as unchecked.", "On 14 measured vertical detachment energies (two thirds of them of metal halides' closed-shell anions), ωB97M-V is off by a mean of 0.13 eV (2.7%), but that is too few to judge. It gave no value for 1 more. Its mean signed error is -2.0%, and its largest is 0.22 eV. Its differences between related molecules are 17% off, and 5 of the 5 that are clearly not zero have the right sign. The other methods' mean errors are PBE0-D3(BJ) 11.1% on 14, r²SCAN-D4 15.0% on 14, B2GP-PLYP-D3(BJ) 5.4% on 14, CCSD(T) 1.2% on 14.", "On 16 measured thresholds of dissociative ionisation (of halomethanes, three hydrides and three carbonyls), ωB97M-V is off by a mean of 0.25 eV (2.1%), which passes the limit of 3% that was set beforehand, as do its trends. It had no case like this one, so this counts as unchecked.", "Vertical affinities and the other thresholds have no check of their own."], "check_of_the_search": "120 of these molecules, of up to 25 atoms, were drawn at random and calculated again from other starts, with twice the search. Of 63 main-group ones, 59 kept their ionisation energies and adiabatic affinity within 0.05 eV (about 0.5% of an ionisation energy), and in 1 a value changed by over 0.2 eV or only one search found the ion. Of 57 with a transition metal, 54 kept their ionisation energies and adiabatic affinity within 0.05 eV (about 0.5% of an ionisation energy), and in none a value changed by over 0.2 eV or only one search found the ion.", "check_in_a_second_code": "Psi4 1.11 repeated ωB97M-V's single points for 56 small molecules drawn at random, from its own first guess and with no search for the electronic state. Of 99 adiabatic ionisation energies and affinities, 88 agree within 0.02 eV (about 0.2% of an ionisation energy, or 1% of an affinity), and 9 differ by over 0.1 eV. In 8 of those Psi4's total energies are the higher, as they would be if it stopped in a higher state. The median difference is 0.3 meV. ", "ionisation": {"vertical_ionisation_energy": {"eV": {"ωB97M-V": 8.9, "PBE0-D3(BJ)": 8.77, "r²SCAN-D4": 8.65, "B2GP-PLYP-D3(BJ)": 8.91, "CCSD(T)": 9.01}, "agreement": "They agree on its sign, and span 0.36 eV (4% of ωB97M-V's).", "of_which_eV": {"spin–orbit": 0.0}}, "adiabatic_ionisation_energy": {"eV": {"ωB97M-V": 8.0, "PBE0-D3(BJ)": 7.89, "r²SCAN-D4": 7.79, "B2GP-PLYP-D3(BJ)": 8.0, "CCSD(T)": 8.08}, "agreement": "They agree on its sign, and span 0.29 eV (4% of ωB97M-V's).", "of_which_eV": {"zero-point": -0.03, "spin–orbit": 0.0}}, "the_ion's_relaxation_from_the_neutral's_structure_in_ωB97M-V_eV": -0.87, "the_orbital_that_is_emptied_in_ωB97M-V": {"percent_on": {"N 2p": 75, "H 1s": 10, "La 5d": 9}, "rms_radius_Å": 1.4, "without_that_electron_it_is_a": "doublet"}}, "attachment": {"vertical_electron_affinity": {"eV": {"ωB97M-V": 0.71, "PBE0-D3(BJ)": 0.88, "r²SCAN-D4": 0.91, "B2GP-PLYP-D3(BJ)": 0.85, "CCSD(T)": 0.88}, "agreement": "They agree on its sign, and span 0.20 eV (28% of ωB97M-V's).", "of_which_eV": {"spin–orbit": 0.0}}, "adiabatic_electron_affinity": {"eV": {"ωB97M-V": 0.81, "PBE0-D3(BJ)": 0.94, "r²SCAN-D4": 0.96, "B2GP-PLYP-D3(BJ)": 0.93, "CCSD(T)": 0.98}, "agreement": "They agree on its sign, and span 0.17 eV (21% of ωB97M-V's).", "of_which_eV": {"zero-point": 0.03, "spin–orbit": -0.01}}, "anion's_vertical_detachment_energy": {"eV": {"ωB97M-V": 0.96, "PBE0-D3(BJ)": 1.09, "r²SCAN-D4": 1.07, "B2GP-PLYP-D3(BJ)": 1.06, "CCSD(T)": 1.11}, "agreement": "They agree on its sign, and span 0.15 eV (16% of ωB97M-V's).", "of_which_eV": {"spin–orbit": 0.0}}, "the_ion's_relaxation_from_the_neutral's_structure_in_ωB97M-V_eV": -0.08, "the_extra_electron's_orbital_in_the_relaxed_anion_in_ωB97M-V": {"percent_on": {"La 6s": 45, "La 5d": 33, "beyond the free atoms' filled and partly filled shells": 20}, "rms_radius_Å": 2.6, "without_that_electron_it_is_a": "singlet"}}, "breaking": {"a_threshold_is": "The least energy that an electron has to bring, for two parts at rest in their lowest forms. An ion can appear later than that, since no barrier or rate of breaking is calculated, and attachment happens only at the molecule's resonances, which aren't calculated either. A negative threshold means that the step gives out energy. To break a bond into neutrals or an ion pair, an electron usually has to excite the molecule first, which can take several eV more than the energy given. Only the breaks that are listed were calculated, and another, such as one within a ligand or the loss of H2 or HX, may need less.", "breaks": [{"parts": [{"species": "LaCl(NHMe)", "name": "chloro(methylamido)lanthanum", "spins": {"LaCl(NHMe)": "doublet", "LaCl(NHMe)⁺": "singlet", "LaCl(NHMe)⁻": "singlet"}, "in_ωB97M-V_eV": {"adiabatic ionisation energy": 5.19, "adiabatic electron affinity": 0.92}}, {"species": "Cl", "name": "chlorine atom", "spins": {"Cl": "doublet", "Cl⁺": "triplet", "Cl⁻": "singlet"}, "in_ωB97M-V_eV": {"adiabatic ionisation energy": 12.99, "adiabatic electron affinity": 3.59}}], "thresholds": [{"bond dissociation energy at 0 K": "LaCl2(NHMe) → LaCl(NHMe) + Cl", "eV": {"ωB97M-V": 5.5, "PBE0-D3(BJ)": 5.34, "r²SCAN-D4": 5.37, "B2GP-PLYP-D3(BJ)": 5.36, "CCSD(T)": 5.35}, "agreement": "They agree on its sign, and span 0.16 eV (3% of ωB97M-V's).", "of_which_eV": {"zero-point": -0.03, "spin–orbit": -0.04}}, {"dissociative ionisation": "e⁻ + LaCl2(NHMe) → LaCl(NHMe)⁺ + Cl + 2 e⁻", "eV": {"ωB97M-V": 10.69, "PBE0-D3(BJ)": 10.6, "r²SCAN-D4": 10.61, "B2GP-PLYP-D3(BJ)": 10.65, "CCSD(T)": 10.62}, "agreement": "They agree on its sign, and span 0.09 eV (1% of ωB97M-V's).", "of_which_eV": {"zero-point": -0.01, "spin–orbit": -0.04}, "dissociation_energy_of_LaCl2(NHMe)⁺_into_these_in_ωB97M-V_eV": 2.69}, {"dissociative ionisation": "e⁻ + LaCl2(NHMe) → LaCl(NHMe) + Cl⁺ + 2 e⁻", "eV": {"ωB97M-V": 18.49, "PBE0-D3(BJ)": 18.31, "r²SCAN-D4": 18.4, "B2GP-PLYP-D3(BJ)": 18.25, "CCSD(T)": 18.25}, "agreement": "They agree on its sign, and span 0.24 eV (1% of ωB97M-V's).", "of_which_eV": {"zero-point": -0.03, "spin–orbit": -0.01}, "dissociation_energy_of_LaCl2(NHMe)⁺_into_these_in_ωB97M-V_eV": 10.49}, {"dissociative attachment": "e⁻ + LaCl2(NHMe) → LaCl(NHMe)⁻ + Cl", "eV": {"ωB97M-V": 4.58, "PBE0-D3(BJ)": 4.52, "r²SCAN-D4": 4.69, "B2GP-PLYP-D3(BJ)": 4.45, "CCSD(T)": 4.26}, "agreement": "They agree on its sign, and span 0.43 eV (9% of ωB97M-V's).", "of_which_eV": {"zero-point": -0.05, "spin–orbit": -0.04}, "dissociation_energy_of_LaCl2(NHMe)⁻_into_these_in_ωB97M-V_eV": 5.39}, {"dissociative attachment": "e⁻ + LaCl2(NHMe) → LaCl(NHMe) + Cl⁻", "eV": {"ωB97M-V": 1.92, "PBE0-D3(BJ)": 1.82, "r²SCAN-D4": 1.8, "B2GP-PLYP-D3(BJ)": 1.85, "CCSD(T)": 1.83}, "agreement": "They agree on its sign, and span 0.12 eV (6% of ωB97M-V's).", "of_which_eV": {"zero-point": -0.03, "spin–orbit": 0.0}, "dissociation_energy_of_LaCl2(NHMe)⁻_into_these_in_ωB97M-V_eV": 2.73}, {"ion pair": "e⁻ + LaCl2(NHMe) → LaCl(NHMe)⁺ + Cl⁻ + e⁻", "eV": {"ωB97M-V": 7.11, "PBE0-D3(BJ)": 7.08, "r²SCAN-D4": 7.04, "B2GP-PLYP-D3(BJ)": 7.14, "CCSD(T)": 7.1}, "agreement": "They agree on its sign, and span 0.10 eV (1% of ωB97M-V's).", "of_which_eV": {"zero-point": -0.01, "spin–orbit": 0.0}}]}, {"parts": [{"species": "LaCl2", "name": "lanthanum dichloride", "spins": {"LaCl2": "doublet", "LaCl2⁺": "singlet", "LaCl2⁻": "singlet"}, "in_ωB97M-V_eV": {"adiabatic ionisation energy": 5.86, "adiabatic electron affinity": 1.28}}, {"species": "NHMe", "name": "methylaminyl radical", "spins": {"NHMe": "doublet", "NHMe⁺": "singlet", "NHMe⁻": "singlet"}, "in_ωB97M-V_eV": {"adiabatic ionisation energy, to NHMe⁺ (rearranged)": 5.94, "adiabatic electron affinity": 0.39}, "notes": ["NHMe⁺ has 1 stretched or broken C–H bond (2.00 Å) and 1 new N–H contact at a bonding distance (1.02 Å).", "In the search's def2-SVP, the lowest form with the neutral's bonds is a triplet 3.9 eV higher, which may not be a minimum."]}], "thresholds": [{"bond dissociation energy at 0 K": "LaCl2(NHMe) → LaCl2 + NHMe", "eV": {"ωB97M-V": 4.0, "PBE0-D3(BJ)": 3.79, "r²SCAN-D4": 3.69, "B2GP-PLYP-D3(BJ)": 3.89, "CCSD(T)": 3.98}, "agreement": "They agree on its sign, and span 0.31 eV (8% of ωB97M-V's).", "of_which_eV": {"zero-point": -0.11, "spin–orbit": 0.0}}, {"dissociative ionisation": "e⁻ + LaCl2(NHMe) → LaCl2⁺ + NHMe + 2 e⁻", "eV": {"ωB97M-V": 9.86, "PBE0-D3(BJ)": 9.73, "r²SCAN-D4": 9.62, "B2GP-PLYP-D3(BJ)": 9.84, "CCSD(T)": 9.92}, "agreement": "They agree on its sign, and span 0.30 eV (3% of ωB97M-V's).", "of_which_eV": {"zero-point": -0.1, "spin–orbit": 0.0}, "dissociation_energy_of_LaCl2(NHMe)⁺_into_these_in_ωB97M-V_eV": 1.86}, {"dissociative ionisation": "e⁻ + LaCl2(NHMe) → LaCl2 + NHMe⁺ (rearranged) + 2 e⁻", "eV": {"ωB97M-V": 9.94, "PBE0-D3(BJ)": 9.89, "r²SCAN-D4": 9.89, "B2GP-PLYP-D3(BJ)": 9.84, "CCSD(T)": 9.94}, "agreement": "They agree on its sign, and span 0.10 eV (1% of ωB97M-V's).", "of_which_eV": {"zero-point": 0.04, "spin–orbit": 0.0}, "dissociation_energy_of_LaCl2(NHMe)⁺_into_these_in_ωB97M-V_eV": 1.95}, {"dissociative attachment": "e⁻ + LaCl2(NHMe) → LaCl2⁻ + NHMe", "eV": {"ωB97M-V": 2.72, "PBE0-D3(BJ)": 2.67, "r²SCAN-D4": 2.5, "B2GP-PLYP-D3(BJ)": 2.62, "CCSD(T)": 2.53}, "agreement": "They agree on its sign, and span 0.22 eV (8% of ωB97M-V's).", "of_which_eV": {"zero-point": -0.11, "spin–orbit": -0.01}, "dissociation_energy_of_LaCl2(NHMe)⁻_into_these_in_ωB97M-V_eV": 3.53}, {"dissociative attachment": "e⁻ + LaCl2(NHMe) → LaCl2 + NHMe⁻", "eV": {"ωB97M-V": 3.61, "PBE0-D3(BJ)": 3.52, "r²SCAN-D4": 3.44, "B2GP-PLYP-D3(BJ)": 3.53, "CCSD(T)": 3.54}, "agreement": "They agree on its sign, and span 0.17 eV (5% of ωB97M-V's).", "of_which_eV": {"zero-point": -0.16, "spin–orbit": 0.0}, "dissociation_energy_of_LaCl2(NHMe)⁻_into_these_in_ωB97M-V_eV": 4.43}, {"ion pair": "e⁻ + LaCl2(NHMe) → LaCl2⁻ + NHMe⁺ (rearranged) + e⁻", "eV": {"ωB97M-V": 8.66, "PBE0-D3(BJ)": 8.77, "r²SCAN-D4": 8.69, "B2GP-PLYP-D3(BJ)": 8.58, "CCSD(T)": 8.48}, "agreement": "They agree on its sign, and span 0.29 eV (3% of ωB97M-V's).", "of_which_eV": {"zero-point": 0.03, "spin–orbit": -0.01}}]}], "notes": ["In ωB97M-V the lowest dissociative ionisation here is e⁻ + LaCl2(NHMe) → LaCl2⁺ + NHMe + 2 e⁻, at 9.86 eV. It's the lowest in the other methods too.", "In ωB97M-V the lowest dissociative attachment here is e⁻ + LaCl2(NHMe) → LaCl(NHMe) + Cl⁻, at 1.92 eV. It's the lowest in the other methods too."]}, "structures": [{"species": "LaCl2(NHMe)", "spin": "singlet", "in_ωB97X-D3(BJ)": {"parts": [{"part": "La", "count": 1, "Hirshfeld_charge_e": 0.96}, {"part": "Cl", "count": 2, "distances_Å": {"La–Cl": 2.634}, "Hirshfeld_charge_e": -0.36}, {"part": "NHMe", "count": 1, "distances_Å": {"La–N": 2.245}, "Hirshfeld_charge_e": -0.23}], "angles_degrees": {"Cl–La–Cl": [127], "Cl–La–N": [115, 118]}, "zero_point_energy_eV": 1.494, "atoms_Å": "La 0.000 0.000 0.000; Cl 0.287 0.394 2.589; Cl -2.262 -0.241 -1.315; C 3.132 -0.015 -0.376; N 1.911 -0.156 -1.167; H 3.764 -0.911 -0.403; H 3.745 0.840 -0.684; H 2.877 0.152 0.682; H 2.129 -0.304 -2.145"}}, {"species": "LaCl2(NHMe)⁺", "spin": "doublet", "⟨S²⟩_in_ωB97M-V": 0.75, "starts_relaxed": {"by the learned potential": 22, "by DFT": 2}, "in_ωB97X-D3(BJ)": {"parts": [{"part": "La", "count": 1, "Hirshfeld_charge_e": 1.15, "Hirshfeld_spin": 0.03}, {"part": "Cl", "count": 2, "distances_Å": {"La–Cl": 2.528}, "Hirshfeld_charge_e": -0.24, "Hirshfeld_spin": 0.0}, {"part": "NHMe", "count": 1, "distances_Å": {"La–N": 2.561}, "Hirshfeld_charge_e": 0.32, "Hirshfeld_spin": 0.96}], "angles_degrees": {"Cl–La–Cl": [113], "Cl–La–N": [92, 93]}, "zero_point_energy_eV": 1.463, "atoms_Å": "La 0.000 0.000 0.000; Cl 0.905 -0.996 2.141; Cl -1.153 -1.702 -1.462; C 3.470 -0.730 -0.575; N 2.247 -0.310 -1.190; H 3.658 -1.781 -0.852; H 4.319 -0.163 -0.980; H 3.422 -0.649 0.509; H 2.345 -0.338 -2.207"}}, {"species": "LaCl2(NHMe)⁻", "spin": "doublet", "⟨S²⟩_in_ωB97M-V": 0.75, "starts_relaxed": {"by the learned potential": 22, "by DFT": 2}, "in_ωB97X-D3(BJ)": {"parts": [{"part": "La", "count": 1, "Hirshfeld_charge_e": 0.22, "Hirshfeld_spin": 0.94}, {"part": "Cl", "count": 2, "distances_Å": {"La–Cl": 2.69}, "Hirshfeld_charge_e": -0.43, "Hirshfeld_spin": 0.01}, {"part": "NHMe", "count": 1, "distances_Å": {"La–N": 2.3}, "Hirshfeld_charge_e": -0.36, "Hirshfeld_spin": 0.03}], "angles_degrees": {"Cl–La–Cl": [118], "Cl–La–N": [108, 110]}, "zero_point_energy_eV": 1.465, "atoms_Å": "La 0.000 0.000 0.000; Cl -1.573 2.181 0.069; Cl -0.988 -2.294 1.009; C 1.183 -1.743 -2.475; N 0.710 -0.409 -2.149; H 1.134 -2.383 -1.582; H 2.230 -1.769 -2.814; H 0.576 -2.252 -3.241; H 0.735 0.190 -2.965"}}], "run_times": ["ωB97X-D3(BJ) relaxations of a neutral species, with its vibrations, and its single points in four functionals and with spin–orbit coupling, and its ions at that structure, its Hartree–Fock orbitals and its dipole in small fields, in PySCF (9 atoms): 459 s on 8 vCPUs (AMD EPYC).", "CCSD(T) in a quadruple-zeta basis, in PySCF, 6 runs (9 atoms): 326 to 2,868 s each on 16 vCPUs (AMD EPYC, Intel Xeon).", "search over the ions' shapes, conformers and spins, with the learned potential OrbMol-v2, 4 runs (3 to 9 atoms): 16 to 38 s each on 4 vCPUs (AMD EPYC).", "ωB97X-D3(BJ) relaxations of a cation, with its vibrations, and its single points in four functionals and with spin–orbit coupling, in PySCF (9 atoms): 670 s on 8 vCPUs (AMD EPYC).", "ωB97X-D3(BJ) relaxations of an anion, with its vibrations, and its single points in four functionals and with spin–orbit coupling, in PySCF (9 atoms): 814 s on 8 vCPUs (AMD EPYC).", "search over shapes, conformers and spins, with the learned potential OrbMol-v2 (8 atoms): 23 s on 4 vCPUs (AMD EPYC).", "ωB97X-D3(BJ) relaxations of a neutral species, with its vibrations, and its single points in four functionals and with spin–orbit coupling, and its ions at that structure, its Hartree–Fock orbitals and its dipole in small fields, in PySCF, 4 runs (1 to 8 atoms): 20 to 1,271 s each on 4 vCPUs (AMD EPYC).", "CCSD(T) in a quadruple-zeta basis, in PySCF, 9 runs (3 to 8 atoms): 60 to 944 s each on 8 vCPUs (AMD EPYC, Intel Xeon).", "ωB97X-D3(BJ) relaxations of a cation, with its vibrations, and its single points in four functionals and with spin–orbit coupling, in PySCF, 4 runs (1 to 8 atoms): 14 to 678 s each on 4 vCPUs (AMD EPYC).", "ωB97X-D3(BJ) relaxations of an anion, with its vibrations, and its single points in four functionals and with spin–orbit coupling, in PySCF, 4 runs (1 to 8 atoms): 13 to 1,367 s each on 4 vCPUs (AMD EPYC).", "CCSD(T) in a quadruple-zeta basis, in PySCF, 6 runs (1 to 6 atoms): 6 to 38 s each on 4 vCPUs (AMD EPYC)."]}